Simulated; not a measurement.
{"material": "amorphous SiO₂/largely crystalline HfO₂ with an oxide layer of 50% Ba and 50% Ga", "family": "dipole layers between amorphous silica and largely crystalline hafnia", "design": {"dopant": "Ga", "codopant": "Ba", "share": 50}, "added_cations_1e14_per_cm2": {"Ba": 3.63, "Ga": 3.63}, "method": "Learned potentials made this structure. NEP89 quenched the two films, and PET-MAD relaxed them, and then, with every mass set to 25 u, melted the middle of the stack at 5000 K, held it at 3200 K for 4.5 ps, cooled it to 1400 K in 9 ps and then to 100 K, and relaxed it. r²SCAN at 500 eV (PAW, Γ point, dipole correction) then relaxed it for up to 12 steps, towards 0.12 eV/Å. Atoms tagged 0 stayed where the potentials put them, and those tagged 2 moved as one body. The undoped stacks' and crystalline oxides' values were calculated beforehand in the DFT code, with the same PAW files. A threshold shift is the vacuum step of a blank, which is the same stack with a layer of HfO₂, less this stack's.", "check_against_measurements": "This method missed its check: for six elements, differences between mean shifts were 0.32 V off, where 0.25 was allowed and predicting no change gives 0.44. That supports a large change's direction, and not its size. The other quantities are unchecked. No measured shift was compared for Ba. No measured shift was compared for Ga.", "limits": "There is no silicon channel, gate metal or fixed charge, and the layer was put at the interface by hand. The potentials have no explicit long-range electrostatics. PET-MAD's energies favour large dipoles more than r²SCAN's do, so it probably exaggerates differences between layers. The slab's free faces can set its gap. The melt's height is fixed by an assumed volume for each oxide, which the added thickness mostly repeats.", "note": "This is one small glass. Its step scatters from glass to glass by 0.6 to 1.2 V, depending on the layer, so only the mean of many is a prediction. A state's shares are as the DFT code divides it among the atoms, and another division would give other shares.", "zero_of_the_shifts": "The blank only adds HfO₂ to HfO₂, which should shift nothing, yet its vacuum step lies 0.26 ± 0.05 V from that of the stack with no layer, for an unknown cause. So the zero of these shifts is unsure by about that much, and those from the blank were mostly more negative than the measured ones.", "threshold_shift_of_all_cells_V": {"mean": -0.695, "standard_error": 0.082, "cells": 128, "mean_from_the_stack_with_no_layer": -0.43}, "r2SCAN": {"vacuum_step_hafnia_less_silica_eV": -0.444, "slab_gap_eV": 4.152, "highest_filled_state_shares": {"O": 0.94, "Si": 0.0, "Hf": 0.02, "Ba": 0.02, "Ga": 0.02}, "lowest_empty_state_shares": {"O": 0.44, "Si": 0.02, "Hf": 0.5, "Ba": 0.02, "Ga": 0.02}, "threshold_shift_V": -1.386, "largest_force_left_eV_per_angstrom": 0.085, "dopants": {"Ba": {"effective_coordination_number": 5.47, "oxygen_bond_angstrom": 2.731, "share_of_its_oxygens_on_Si": 0.7, "share_of_its_oxygens_on_Hf": 0.35}, "Ga": {"effective_coordination_number": 4.16, "oxygen_bond_angstrom": 1.857, "share_of_its_oxygens_on_Si": 0.14, "share_of_its_oxygens_on_Hf": 0.71}}, "Si_O_Si_bridges": 42, "oxygens_on_one_Si": 12, "O_O_bonds": 0}, "structure_from_the_learned_potentials": {"cell_angstrom": [10.5, 10.5, 29.0], "elements": "O O Si O O Si O O O O Si Si O Si O O Si Si Si O Si O O O Si Si O O O O Si Si O O O O Si O O O O O Si O Si Si O Si O O O O Si O O O O O O O O Si O Si Si Si O O Si O O O O O Hf O O O O O O Hf Hf Hf Hf O Hf Hf O O O O O O O Hf O Hf O O O O O O Hf O Hf Hf O O Hf O Hf O O O O O Hf Hf Hf O O Hf O O O Hf O O O Hf Hf O O Hf O O O O Hf Hf O O O Ba O Ga O Ba O Ba Ga Ga O O O O Ga O O Ba", "tags": "100111001101111001110010100101000110100000010100001100010110011111110101211221212111122111112222212112211222112221221111111122221112212212112222111111111111111111", "positions_angstrom": [[1.946, 4.246, 15.168], [4.109, 6.675, 7.41], [1.584, 4.051, 7.933], [9.287, 9.869, 12.318], [6.581, 5.342, 11.491], [1.16, 4.047, 11.076], [2.352, 7.379, 5.656], [8.678, 5.124, 7.55], [3.953, 1.908, 10.144], [8.791, 3.786, 9.639], [1.629, 8.667, 6.377], [7.493, 4.544, 12.578], [0.104, 7.142, 13.64], [1.501, 9.088, 9.493], [4.061, 8.744, 12.641], [1.655, 8.47, 8.003], [7.398, 9.168, 8.466], [3.094, 4.108, 16.322], [9.23, 9.017, 10.974], [2.418, 3.349, 11.873], [3.836, 0.393, 6.234], [2.869, 3.189, 7.465], [3.756, 2.589, 16.314], [0.127, 3.354, 7.768], [7.322, 3.988, 15.504], [7.943, 5.652, 6.186], [7.91, 9.407, 5.366], [0.005, 9.255, 9.979], [6.96, 10.434, 7.546], [9.357, 7.398, 11.279], [5.672, 6.67, 7.829], [6.789, 10.482, 5.925], [5.194, 10.15, 5.684], [2.091, 0.122, 9.572], [2.428, 8.244, 10.554], [5.534, 3.272, 6.591], [10.004, 6.401, 12.377], [0.074, 8.82, 5.889], [6.182, 8.06, 8.525], [6.534, 6.389, 6.498], [7.602, 4.289, 5.313], [2.514, 9.981, 5.983], [3.943, 3.288, 6.235], [4.496, 9.804, 10.174], [9.007, 8.393, 6.092], [3.982, 8.469, 11.059], [3.984, 0.674, 7.84], [2.973, 6.073, 6.404], [8.116, 2.613, 7.216], [3.692, 1.853, 5.481], [0.017, 2.923, 11.374], [1.62, 4.273, 9.553], [9.042, 3.619, 8.064], [3.614, 4.779, 5.581], [7.008, 1.477, 5.28], [4.782, 7.077, 10.689], [8.846, 6.849, 5.539], [0.769, 5.476, 11.752], [7.938, 3.081, 12.011], [8.65, 8.45, 7.69], [5.913, 5.393, 8.797], [3.651, 0.52, 9.402], [8.697, 1.228, 10.32], [8.982, 2.666, 10.795], [3.97, 3.069, 11.321], [5.439, 5.593, 10.381], [8.862, 5.35, 12.795], [4.258, 4.527, 10.625], [7.038, 2.917, 6.05], [7.855, 9.262, 10.031], [1.665, 5.462, 7.155], [4.955, 2.668, 12.447], [0.477, 5.884, 23.713], [4.753, 4.077, 18.378], [3.06, 4.267, 19.499], [8.117, 7.625, 21.704], [5.397, 0.63, 21.9], [6.767, 4.409, 14.012], [8.162, 2.374, 23.659], [4.106, 9.35, 19.966], [0.472, 2.384, 23.718], [5.417, 9.341, 18.25], [2.755, 7.596, 19.663], [0.175, 3.826, 16.299], [5.604, 5.912, 17.755], [0.47, 9.387, 23.72], [6.869, 4.125, 23.286], [7.994, 7.636, 19.533], [9.311, 9.488, 20.039], [1.527, 9.173, 19.62], [6.615, 7.738, 17.886], [9.333, 5.867, 20.1], [8.117, 4.123, 21.701], [8.161, 9.37, 23.665], [5.396, 4.13, 21.896], [1.619, 7.635, 23.291], [0.147, 0.632, 21.902], [2.734, 0.486, 19.591], [2.867, 7.641, 21.704], [3.591, 2.359, 20.029], [10.147, 8.989, 16.096], [8.117, 0.622, 21.706], [5.396, 7.633, 21.898], [9.225, 2.298, 20.138], [5.472, 2.209, 17.657], [0.144, 7.635, 21.904], [4.281, 2.38, 22.185], [6.868, 7.625, 23.289], [9.185, 0.434, 17.881], [9.725, 4.187, 18.122], [1.617, 0.635, 23.294], [8.166, 5.869, 23.659], [9.532, 2.379, 22.188], [6.902, 2.567, 19.094], [5.72, 2.378, 23.713], [2.913, 9.386, 23.664], [6.594, 2.637, 16.064], [4.041, 0.62, 17.978], [8.275, 4.037, 19.576], [0.08, 9.554, 18.083], [2.356, 0.959, 16.42], [2.018, 9.512, 17.058], [4.773, 9.054, 15.999], [8.034, 0.64, 19.473], [2.868, 4.133, 21.7], [2.918, 5.885, 23.654], [2.915, 2.388, 23.662], [9.534, 5.879, 22.187], [4.147, 5.327, 16.191], [8.917, 3.658, 15.383], [4.068, 5.934, 20.08], [9.53, 9.382, 22.191], [6.866, 0.625, 23.291], [6.808, 9.393, 19.748], [5.724, 5.878, 23.71], [4.285, 5.882, 22.182], [0.176, 5.926, 16.496], [0.146, 4.13, 21.902], [9.625, 7.677, 18.338], [3.961, 7.54, 17.982], [1.622, 4.132, 23.289], [4.28, 9.382, 22.189], [5.719, 9.378, 23.717], [2.867, 0.639, 21.707], [1.34, 1.024, 18.349], [6.538, 0.711, 11.674], [6.958, 5.177, 16.536], [3.182, 8.255, 16.395], [2.935, 0.226, 14.607], [8.147, 0.188, 15.483], [2.102, 3.989, 17.666], [0.953, 0.677, 12.911], [4.548, 9.863, 14.276], [10.426, 5.976, 18.418], [1.593, 5.992, 19.287], [6.189, 10.414, 13.953], [6.556, 0.422, 17.736], [2.239, 7.423, 15.162], [0.386, 7.455, 15.429], [0.739, 1.882, 15.742], [6.946, 5.678, 19.304], [3.192, 5.865, 13.513]]}, "structure_after_r2SCAN": {"cell_angstrom": [10.5, 10.5, 29.0], "elements": "O O Si O O Si O O O O Si Si O Si O O Si Si Si O Si O O O Si Si O O O O Si Si O O O O Si O O O O O Si O Si Si O Si O O O O Si O O O O O O O O Si O Si Si Si O O Si O O O O O Hf O O O O O O Hf Hf Hf Hf O Hf Hf O O O O O O O Hf O Hf O O O O O O Hf O Hf Hf O O Hf O Hf O O O O O Hf Hf Hf O O Hf O O O Hf O O O Hf Hf O O Hf O O O O Hf Hf O O O Ba O Ga O Ba O Ba Ga Ga O O O O Ga O O Ba", "tags": "100111001101111001110010100101000110100000010100001100010110011111110101211221212111122111112222212112211222112221221111111122221112212212112222111111111111111111", "positions_angstrom": [[1.959, 3.783, 14.865], [4.109, 6.675, 7.41], [1.584, 4.051, 7.933], [9.166, 9.785, 12.332], [6.409, 5.295, 11.541], [1.124, 4.04, 11.059], [2.352, 7.379, 5.656], [8.678, 5.124, 7.55], [3.952, 1.76, 10.212], [8.759, 3.763, 9.629], [1.629, 8.667, 6.377], [7.418, 4.476, 12.536], [-0.139, 7.205, 13.488], [1.437, 9.077, 9.487], [4.095, 8.436, 12.551], [1.655, 8.47, 8.003], [7.398, 9.168, 8.466], [3.067, 3.576, 16.035], [9.161, 8.984, 10.956], [2.386, 3.322, 11.823], [3.836, 0.393, 6.234], [2.869, 3.189, 7.465], [3.731, 2.066, 15.989], [0.127, 3.354, 7.768], [7.311, 3.556, 15.354], [7.943, 5.652, 6.186], [7.91, 9.407, 5.366], [-0.043, 9.291, 9.998], [6.96, 10.434, 7.546], [9.268, 7.35, 11.119], [5.672, 6.67, 7.829], [6.789, 10.482, 5.925], [5.194, 10.15, 5.684], [2.054, 0.099, 9.543], [2.328, 8.207, 10.54], [5.534, 3.272, 6.591], [9.912, 6.366, 12.238], [0.074, 8.82, 5.889], [6.182, 8.06, 8.525], [6.534, 6.389, 6.498], [7.602, 4.289, 5.313], [2.514, 9.981, 5.983], [3.943, 3.288, 6.235], [4.429, 9.681, 10.136], [9.007, 8.393, 6.092], [3.904, 8.321, 10.98], [3.984, 0.674, 7.84], [2.973, 6.073, 6.404], [8.116, 2.613, 7.216], [3.692, 1.853, 5.481], [-0.019, 2.917, 11.361], [1.61, 4.26, 9.542], [9.042, 3.619, 8.064], [3.614, 4.779, 5.581], [7.008, 1.477, 5.28], [4.643, 6.947, 10.515], [8.846, 6.849, 5.539], [0.699, 5.469, 11.675], [7.851, 3.025, 11.94], [8.65, 8.45, 7.69], [5.913, 5.393, 8.797], [3.627, 0.426, 9.388], [8.723, 1.185, 10.308], [8.962, 2.634, 10.777], [3.921, 3.0, 11.281], [5.362, 5.502, 10.327], [8.78, 5.295, 12.649], [4.234, 4.371, 10.455], [7.038, 2.917, 6.05], [7.808, 9.281, 10.023], [1.665, 5.462, 7.155], [4.891, 2.745, 12.467], [0.416, 5.335, 23.391], [4.684, 3.46, 18.135], [2.988, 3.688, 19.198], [8.056, 7.076, 21.382], [5.336, 0.081, 21.577], [6.737, 4.316, 13.993], [8.1, 1.825, 23.337], [4.058, 8.801, 19.642], [0.41, 1.835, 23.396], [5.384, 8.817, 17.93], [2.688, 7.059, 19.343], [0.165, 3.376, 15.992], [5.5, 5.364, 17.688], [0.409, 8.838, 23.398], [6.808, 3.576, 22.964], [7.931, 7.112, 19.24], [9.252, 8.963, 19.721], [1.472, 8.633, 19.368], [6.547, 7.168, 17.627], [9.295, 5.315, 19.774], [8.056, 3.574, 21.379], [8.1, 8.821, 23.343], [5.335, 3.581, 21.574], [1.558, 7.086, 22.968], [0.086, 0.083, 21.58], [2.701, -0.072, 19.282], [2.806, 7.092, 21.382], [3.495, 1.798, 19.746], [10.164, 8.546, 15.932], [8.056, 0.073, 21.384], [5.335, 7.084, 21.576], [9.155, 1.788, 19.818], [5.463, 1.677, 17.28], [0.083, 7.086, 21.582], [4.22, 1.832, 21.863], [6.806, 7.076, 22.967], [9.132, -0.044, 17.602], [9.704, 3.665, 17.802], [1.556, 0.086, 22.972], [8.105, 5.32, 23.337], [9.471, 1.83, 21.866], [6.86, 2.034, 18.746], [5.659, 1.829, 23.391], [2.852, 8.837, 23.342], [6.578, 2.141, 15.68], [4.006, 0.132, 17.67], [8.216, 3.512, 19.24], [0.018, 9.07, 17.864], [2.299, 0.483, 16.189], [2.045, 9.01, 16.843], [4.764, 8.534, 15.712], [7.955, 0.138, 19.155], [2.807, 3.584, 21.378], [2.857, 5.336, 23.332], [2.854, 1.839, 23.34], [9.473, 5.33, 21.865], [4.154, 4.777, 15.998], [8.887, 3.232, 15.086], [4.033, 5.383, 19.716], [9.469, 8.833, 21.869], [6.805, 0.076, 22.969], [6.753, 8.883, 19.432], [5.663, 5.33, 23.388], [4.224, 5.333, 21.86], [0.155, 5.46, 16.19], [0.085, 3.581, 21.58], [9.561, 7.145, 18.053], [3.918, 7.006, 17.682], [1.561, 3.583, 22.966], [4.219, 8.833, 21.867], [5.658, 8.829, 23.395], [2.806, 0.09, 21.385], [1.272, 0.5, 18.081], [6.475, 0.691, 11.643], [6.973, 4.521, 16.601], [3.154, 7.758, 16.111], [2.878, -0.206, 14.391], [8.236, -0.292, 15.15], [2.051, 3.409, 17.354], [0.919, 0.585, 12.807], [4.531, 9.488, 14.1], [10.367, 5.461, 18.125], [1.546, 5.455, 18.959], [6.126, 10.164, 13.786], [6.516, -0.108, 17.391], [2.23, 6.899, 14.871], [0.4, 7.035, 15.21], [0.697, 1.415, 15.417], [6.856, 5.182, 19.194], [3.717, 5.43, 13.502]]}, "run_times": ["melt and quench of 2 cells with the learned potential PET-MAD, 64 runs (162 atoms): 2,363 to 5,085 s each on 4 vCPUs (AMD EPYC, Intel Xeon).", "r²SCAN relaxation, 128 runs (162 atoms): 105 to 721 s each on 16 vCPUs (AMD EPYC, Intel Xeon).", "HSE06 single point, 4 runs (162 atoms): 420 to 1,134 s each on 16 vCPUs (AMD EPYC, Intel Xeon)."]}